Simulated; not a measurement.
{"material": "amorphous SiO₂/largely crystalline HfO₂ with an oxide layer of 75% Ge and 25% Dy", "family": "dipole layers between amorphous silica and largely crystalline hafnia", "design": {"dopant": "Dy", "codopant": "Ge", "share": 75}, "added_cations_1e14_per_cm2": {"Dy": 1.81, "Ge": 5.44}, "method": "Learned potentials made this structure. NEP89 quenched the two films, and PET-MAD relaxed them, and then, with every mass set to 25 u, melted the middle of the stack at 5000 K, held it at 3200 K for 4.5 ps, cooled it to 1400 K in 9 ps and then to 100 K, and relaxed it. r²SCAN in our DFT code at 500 eV (PAW, Γ point, dipole correction) then relaxed it for up to 12 steps, towards 0.12 eV/Å. Atoms tagged 0 stayed where the potentials put them, and those tagged 2 moved as one body. The undoped stacks' and crystalline oxides' values were calculated beforehand in our DFT code, with the same PAW files. A threshold shift is the vacuum step of a blank, which is the same stack with a layer of HfO₂, less this stack's. The learned potential is poor for open 4f shells, so it melted Y in place of Dy, and only the DFT relaxation tells the two apart. There Dy is trivalent, with its 4f electrons held in the core, so their levels are left out of the gap.", "check_against_measurements": "This method missed its check: for six elements, differences between mean shifts were 0.32 V off, where 0.25 was allowed and predicting no change gives 0.44. That supports a large change's direction, and not its size. The other quantities are unchecked. Measured with Dy alone, in other stacks: about −0.25 V from a 1 nm cap, of which an unknown share reached the interface (Van Elshocht et al., Journal of Vacuum Science and Technology B 27, 209, 2009). No measured shift was compared for Ge.", "limits": "There is no silicon channel, gate metal or fixed charge, and the layer was put at the interface by hand. The potentials have no explicit long-range electrostatics. PET-MAD's energies favour large dipoles more than r²SCAN's do, so it probably exaggerates differences between layers. The slab's free faces can set its gap. The melt's height is fixed by an assumed volume for each oxide, which the added thickness mostly repeats.", "note": "This is one small glass. Its step scatters from glass to glass by 0.6 to 1.2 V, depending on the layer, so only the mean of many is a prediction. A state's shares are as our DFT code divides it among the atoms, and another division would give other shares.", "caution": "Some of these results are doubtful; see the notes after them.", "zero_of_the_shifts": "The blank only adds HfO₂ to HfO₂, which should shift nothing, yet its vacuum step lies 0.26 ± 0.05 V from that of the stack with no layer, for an unknown cause. So the zero of these shifts is unsure by about that much, and those from the blank were mostly more negative than the measured ones. This layer's mean shift is negative from the blank and positive from the stack with no layer, so the calculation doesn't show which way it moves a threshold.", "threshold_shift_of_all_cells_V": {"mean": -0.14, "standard_error": 0.072, "cells": 127, "mean_from_the_stack_with_no_layer": 0.128}, "r2SCAN": {"vacuum_step_hafnia_less_silica_eV": -0.297, "slab_gap_eV": 2.979, "highest_filled_state_shares": {"O": 0.95, "Si": 0.0, "Hf": 0.05, "Ge": 0.0, "Dy": 0.0}, "lowest_empty_state_shares": {"O": 0.5, "Si": 0.0, "Hf": 0.2, "Ge": 0.3, "Dy": 0.0}, "threshold_shift_V": -1.564, "largest_force_left_eV_per_angstrom": 0.09, "dopants": {"Dy": {"effective_coordination_number": 6.07, "oxygen_bond_angstrom": 2.302, "share_of_its_oxygens_on_Si": 0.55, "share_of_its_oxygens_on_Hf": 0.27}, "Ge": {"effective_coordination_number": 4.03, "oxygen_bond_angstrom": 1.772, "share_of_its_oxygens_on_Si": 0.17, "share_of_its_oxygens_on_Hf": 0.71}}, "Si_O_Si_bridges": 45, "oxygens_on_one_Si": 6, "O_O_bonds": 0}, "structure_from_the_learned_potentials": {"cell_angstrom": [10.5, 10.5, 29.0], "elements": "O O O O Si O Si O O O O O Si O O Si Si Si O Si Si O O O Si O Si O O Si O O O Si O O O O O Si Si O O Si O O O O O Si Si O O O O O O Si Si O Si O O O Si Si O O Si O O Si O Hf Hf O O O O O O O O O O O O Hf O O Hf Hf O O O Hf Hf O O Hf O Hf Hf O Hf Hf Hf Hf O O Hf O Hf O O O O O O O O O O Hf O O O O Hf Hf Hf Hf O O O O Hf O Hf O O Hf O O O O Ge O Ge O O O O Dy Dy Ge Ge Ge O O O Ge O O O O O", "tags": "01001111001000010100011011110001001000001110110010001011111100011010110121211222221112211222122211121112112111222212111121112122211212222221211111111111111111111111111", "positions_angstrom": [[7.958, 3.794, 7.608], [6.154, 8.471, 10.023], [5.118, 6.359, 5.308], [9.864, 5.05, 6.057], [2.945, 9.608, 9.518], [0.53, 3.014, 9.483], [3.14, 4.319, 11.238], [4.945, 0.689, 11.379], [9.252, 0.925, 7.76], [0.346, 1.408, 5.627], [7.203, 4.775, 11.804], [6.62, 9.999, 7.622], [1.799, 3.466, 8.571], [5.679, 4.941, 7.397], [5.818, 0.955, 5.449], [0.776, 8.227, 12.021], [1.825, 1.175, 6.304], [6.338, 8.336, 11.676], [1.164, 7.209, 6.515], [4.845, 2.131, 6.0], [5.746, 4.946, 5.764], [6.423, 3.492, 9.679], [4.364, 3.413, 11.826], [1.703, 10.051, 6.31], [10.148, 2.174, 10.487], [4.896, 7.89, 12.316], [8.244, 6.035, 11.767], [6.909, 2.078, 11.934], [5.318, 7.782, 7.638], [0.31, 5.913, 7.089], [3.46, 8.271, 5.963], [0.53, 1.853, 11.835], [8.858, 8.914, 8.789], [5.643, 9.071, 8.571], [3.144, 8.458, 10.595], [2.117, 8.838, 8.388], [7.311, 4.863, 5.3], [4.976, 3.59, 5.248], [1.847, 2.175, 7.592], [2.095, 8.552, 6.79], [9.451, 7.493, 9.418], [6.93, 9.796, 12.125], [7.322, 0.507, 9.809], [9.296, 1.217, 6.13], [9.589, 5.641, 12.502], [2.943, 3.802, 9.664], [4.357, 10.012, 8.889], [9.771, 6.56, 8.115], [8.444, 6.521, 10.206], [6.4, 3.652, 8.081], [5.002, 7.804, 6.038], [8.697, 2.614, 5.554], [0.116, 7.885, 10.574], [8.28, 0.032, 5.581], [9.815, 0.609, 10.123], [8.862, 3.082, 10.705], [3.75, 5.834, 11.071], [8.735, 0.048, 9.042], [6.584, 0.618, 11.261], [2.096, 7.28, 12.44], [6.719, 10.214, 5.985], [3.318, 1.574, 5.726], [5.481, 2.404, 7.51], [1.098, 9.775, 12.213], [1.641, 0.676, 11.68], [8.514, 4.124, 6.112], [2.246, 0.412, 10.195], [6.064, 8.851, 5.36], [7.321, 3.39, 11.024], [4.47, 9.768, 15.29], [1.253, 4.799, 7.822], [3.551, 7.316, 11.631], [6.319, 2.387, 21.928], [8.774, 9.529, 19.68], [7.784, 2.385, 23.321], [2.423, 4.406, 19.904], [10.127, 3.947, 20.067], [1.066, 5.888, 21.932], [1.066, 9.392, 21.928], [1.068, 2.391, 21.938], [9.042, 9.401, 21.731], [3.83, 7.641, 23.687], [6.539, 0.635, 16.579], [7.703, 0.707, 20.096], [2.708, 1.254, 12.761], [6.636, 4.133, 23.75], [3.793, 9.402, 21.732], [0.745, 0.653, 16.981], [9.37, 8.556, 17.857], [3.828, 4.139, 23.698], [5.206, 7.636, 22.222], [7.788, 5.884, 23.32], [5.224, 4.937, 16.234], [1.391, 7.64, 23.74], [9.044, 2.388, 21.739], [5.2, 0.638, 22.22], [4.497, 1.113, 16.153], [4.594, 2.013, 14.3], [3.759, 7.078, 15.338], [10.45, 0.64, 22.223], [4.885, 0.423, 20.156], [6.318, 7.342, 18.636], [3.619, 9.376, 19.36], [6.641, 7.635, 23.746], [3.512, 6.036, 19.58], [6.134, 1.004, 18.735], [7.788, 9.389, 23.317], [9.109, 2.144, 19.588], [10.273, 0.554, 20.103], [2.416, 1.686, 16.307], [2.538, 5.888, 23.317], [6.315, 9.387, 21.932], [2.537, 2.389, 23.326], [9.076, 4.139, 23.694], [0.588, 7.333, 16.011], [1.384, 0.638, 23.75], [1.632, 9.734, 18.215], [5.291, 5.459, 18.867], [1.015, 9.947, 15.445], [4.265, 0.076, 17.885], [9.075, 0.637, 23.695], [10.203, 7.734, 20.093], [7.762, 5.718, 18.56], [0.74, 7.827, 18.075], [6.633, 0.638, 23.746], [10.269, 1.699, 15.352], [3.826, 0.64, 23.694], [1.388, 4.142, 23.752], [10.453, 7.64, 22.218], [6.456, 4.131, 17.606], [7.864, 9.681, 16.692], [10.452, 4.137, 22.226], [9.169, 0.537, 17.74], [9.043, 5.89, 21.734], [9.08, 7.642, 23.688], [3.796, 5.885, 21.734], [2.537, 9.392, 23.316], [3.793, 2.392, 21.74], [5.2, 4.134, 22.226], [8.828, 9.216, 15.056], [6.317, 5.883, 21.935], [1.016, 4.347, 18.603], [4.917, 7.751, 20.118], [10.457, 7.889, 13.395], [4.321, 7.996, 17.846], [2.654, 4.601, 14.894], [3.594, 5.466, 16.057], [0.004, 2.77, 17.731], [4.407, 1.857, 12.59], [5.181, 2.541, 17.581], [2.585, 5.528, 17.584], [7.734, 7.65, 20.088], [6.486, 7.968, 16.518], [0.822, 5.706, 13.753], [1.768, 2.66, 14.422], [9.587, 3.14, 16.071], [8.976, 6.343, 19.761], [10.449, 8.649, 15.018], [7.302, 2.829, 18.959], [10.38, 5.944, 18.487], [7.993, 3.638, 16.357], [4.741, 8.3, 16.129], [6.913, 9.438, 18.583], [0.113, 4.228, 15.188], [1.913, 4.293, 12.292], [7.389, 7.307, 12.317], [2.303, 7.629, 19.479]]}, "structure_after_r2SCAN": {"cell_angstrom": [10.5, 10.5, 29.0], "elements": "O O O O Si O Si O O O O O Si O O Si Si Si O Si Si O O O Si O Si O O Si O O O Si O O O O O Si Si O O Si O O O O O Si Si O O O O O O Si Si O Si O O O Si Si O O Si O O Si O Hf Hf O O O O O O O O O O O O Hf O O Hf Hf O O O Hf Hf O O Hf O Hf Hf O Hf Hf Hf Hf O O Hf O Hf O O O O O O O O O O Hf O O O O Hf Hf Hf Hf O O O O Hf O Hf O O Hf O O O O Ge O Ge O O O O Dy Dy Ge Ge Ge O O O Ge O O O O O", "tags": "01001111001000010100011011110001001000001110110010001011111100011010110121211222221112211222122211121112112111222212111121112122211212222221211111111111111111111111111", "positions_angstrom": [[7.958, 3.794, 7.608], [6.158, 8.48, 10.016], [5.118, 6.359, 5.308], [9.864, 5.05, 6.057], [2.942, 9.626, 9.505], [0.549, 3.013, 9.501], [3.117, 4.371, 11.159], [4.95, 0.746, 11.25], [9.252, 0.925, 7.76], [0.346, 1.408, 5.627], [7.129, 4.797, 11.75], [6.62, 9.999, 7.622], [1.799, 3.466, 8.571], [5.679, 4.941, 7.397], [5.818, 0.955, 5.449], [0.797, 8.223, 11.905], [1.825, 1.175, 6.304], [6.328, 8.354, 11.672], [1.164, 7.209, 6.515], [4.845, 2.131, 6.0], [5.746, 4.946, 5.764], [6.42, 3.462, 9.666], [4.328, 3.466, 11.764], [1.703, 10.051, 6.31], [10.141, 2.193, 10.495], [4.889, 7.908, 12.308], [8.201, 6.03, 11.758], [6.914, 2.085, 11.924], [5.318, 7.782, 7.638], [0.31, 5.913, 7.089], [3.46, 8.271, 5.963], [0.521, 1.844, 11.846], [8.858, 8.914, 8.789], [5.643, 9.071, 8.571], [3.133, 8.513, 10.615], [2.117, 8.838, 8.388], [7.311, 4.863, 5.3], [4.976, 3.59, 5.248], [1.847, 2.175, 7.592], [2.095, 8.552, 6.79], [9.456, 7.491, 9.404], [6.889, 9.823, 12.117], [7.347, 0.51, 9.8], [9.296, 1.217, 6.13], [9.504, 5.531, 12.489], [2.982, 3.828, 9.589], [4.357, 10.012, 8.889], [9.771, 6.56, 8.115], [8.449, 6.543, 10.21], [6.4, 3.652, 8.081], [5.002, 7.804, 6.038], [8.697, 2.614, 5.554], [0.191, 7.862, 10.447], [8.28, 0.032, 5.581], [9.83, 0.624, 10.119], [8.856, 3.102, 10.696], [3.742, 5.883, 11.0], [8.749, 0.046, 9.045], [6.58, 0.638, 11.231], [2.087, 7.292, 12.406], [6.719, 10.214, 5.985], [3.318, 1.574, 5.726], [5.481, 2.404, 7.51], [1.084, 9.772, 12.129], [1.638, 0.666, 11.615], [8.514, 4.124, 6.112], [2.223, 0.446, 10.12], [6.064, 8.851, 5.36], [7.307, 3.398, 11.017], [4.26, 9.711, 14.951], [1.253, 4.799, 7.822], [3.545, 7.34, 11.625], [6.213, 2.298, 21.546], [8.668, 9.447, 19.299], [7.678, 2.296, 22.938], [2.294, 4.298, 19.497], [10.015, 3.874, 19.69], [0.96, 5.798, 21.549], [0.961, 9.303, 21.546], [0.963, 2.301, 21.556], [8.936, 9.311, 21.348], [3.724, 7.552, 23.305], [6.37, 0.566, 16.235], [7.586, 0.61, 19.747], [2.728, 1.238, 12.664], [6.53, 4.044, 23.368], [3.687, 9.312, 21.349], [0.578, 0.548, 16.732], [9.36, 8.56, 17.446], [3.723, 4.05, 23.315], [5.1, 7.546, 21.839], [7.683, 5.795, 22.937], [5.11, 4.939, 15.946], [1.286, 7.551, 23.358], [8.939, 2.299, 21.356], [5.094, 0.548, 21.838], [4.311, 1.038, 15.876], [4.716, 2.006, 14.138], [3.6, 7.005, 14.962], [10.344, 0.551, 21.84], [4.766, 0.344, 19.797], [6.181, 7.247, 18.24], [3.494, 9.278, 19.037], [6.536, 7.546, 23.364], [3.386, 5.937, 19.226], [6.016, 0.915, 18.398], [7.683, 9.3, 22.935], [8.969, 2.068, 19.233], [10.168, 0.48, 19.688], [2.234, 1.585, 16.004], [2.433, 5.798, 22.935], [6.21, 9.298, 21.549], [2.431, 2.3, 22.943], [8.97, 4.05, 23.312], [0.453, 7.184, 15.657], [1.279, 0.548, 23.367], [1.551, 9.644, 17.913], [5.173, 5.35, 18.558], [0.802, 9.821, 15.225], [4.163, -0.057, 17.56], [8.97, 0.548, 23.313], [10.093, 7.657, 19.702], [7.634, 5.624, 18.168], [0.676, 7.73, 17.75], [6.527, 0.548, 23.364], [10.113, 1.611, 15.024], [3.721, 0.551, 23.311], [1.282, 4.052, 23.37], [10.348, 7.551, 21.836], [6.308, 4.032, 17.282], [7.687, 9.642, 16.329], [10.347, 4.048, 21.844], [8.961, 0.502, 17.381], [8.937, 5.801, 21.352], [8.975, 7.552, 23.305], [3.69, 5.796, 21.352], [2.432, 9.303, 22.933], [3.688, 2.303, 21.357], [5.095, 4.045, 21.843], [8.623, 9.092, 14.698], [6.211, 5.794, 21.553], [0.881, 4.249, 18.216], [4.816, 7.669, 19.735], [10.334, 7.846, 13.138], [4.17, 7.873, 17.476], [2.542, 4.48, 14.653], [3.475, 5.422, 15.749], [-0.159, 2.648, 17.415], [4.403, 1.895, 12.472], [5.011, 2.46, 17.284], [2.419, 5.548, 17.238], [7.632, 7.555, 19.673], [6.323, 7.919, 16.139], [0.754, 5.719, 13.691], [1.529, 2.616, 14.166], [9.412, 3.024, 15.776], [8.861, 6.25, 19.37], [10.238, 8.541, 14.777], [7.162, 2.75, 18.632], [10.248, 5.862, 18.119], [7.812, 3.52, 16.0], [4.574, 8.238, 15.764], [6.814, 9.339, 18.211], [0.009, 4.162, 15.042], [1.826, 4.336, 12.11], [7.375, 7.321, 12.304], [2.192, 7.538, 19.181]]}, "notes_on_the_results": {"known_limit": "Where our DFT code holds a lanthanide's 4f shell in the core, it uses pslibrary's PAW files with an added f projector. That projector was set by agreement with VASP, so a repeat in VASP isn't wholly independent. "}, "run_times": ["melt and quench of 2 cells with the learned potential PET-MAD, 64 runs (167 atoms): 2,056 to 4,812 s each on 4 vCPUs (AMD EPYC, Intel Xeon).", "r²SCAN relaxation in our DFT code, 127 runs (167 atoms): 103 to 2,742 s each on 16 vCPUs (AMD EPYC, Intel Xeon).", "HSE06 single point in our DFT code, 4 runs (167 atoms): 572 to 2,752 s each on 16 vCPUs (AMD EPYC, Intel Xeon)."]}